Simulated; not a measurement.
{"film": "amorphous In–Zn oxide (In:Zn = 2:1)", "defect": "an oxygen vacancy", "method": "Plane-wave PAW DFT in VASP 6.6.1, with the potentials In_d, Ga_d_GW, Zn, O and H, at 450 eV, in a periodic amorphous cell of about 72 metal atoms, made self-consistent at the one k-point (¼, ¼, ¼). Each run begins with a rough one in PBEsol, which in a charged cell gives a BRMIX warning, as it starts from neutral atoms. Every run is a single point at a structure that r²SCAN relaxed in our DFT code, in a cell that a learned potential had quenched. A defect's structure is a minimum from a search about one site. It needn't be the lowest there, nor its charge the stable one. The cell has one defect for about 100 O, and a uniform background cancels any charge. Its O are matched to the perfect film's by the least movement, which also names any vacant site, and a distance from the defect is from the nearest of that site and its H. r²SCAN and LAK are meta-GGAs, and HSE06 is a screened hybrid. A quadrupole coupling, as NMR sees it, is C_Q = eQV_zz/h, where V_zz is the largest principal value in size of the electric field gradient at the nucleus, with the atoms at rest and no spin. η is that tensor's asymmetry, from 0 to 1, and near 1 the sign of C_Q means little. Q is 2.85783 for ²H, −25.58 for ¹⁷O, 772 for ¹¹⁵In, 107 for ⁷¹Ga and 122 for ⁶⁷Zn, in mb (Pyykkö, Mol. Phys. 116, 1328, 2018), the last good to 8%. The cores are frozen, so their polarisation is left out. The atoms described are any H, any hydroxyl's O, the nearest metal to any H on metal and, where electrons are trapped, the nearby metal or pair of metals whose spheres gain most s electrons in r²SCAN. Beside an H, those must also match the metals that hold the electrons in our DFT code. If that leaves no O or no metal, the most changed one is added, which is that within 4 Å whose 1s level the defect moves most, up or down. In, Ga and Zn count as bonded to O within 2.65, 2.35 and 2.5 Å, and to H within 2.45, 2.2 and 2.25, and H to O within 1.3.", "film's_making": "The film is modelled by 8 cubic, periodic and stoichiometric cells of 168 atoms, with no surface and no hydrogen of their own. A learned potential cooled each from a melt, at 30 K/ps from 1,900 to 700 K, at no pressure. Most compositions were cooled more slowly, but those like this one then tend to crystallise. r²SCAN relaxed the cells to zero pressure, though a cube keeps a shear stress of about 1 GPa, and aged them: it put a vacancy (neutral, and +2) or a proton at each O, or a hydride beside each metal atom, relaxed, undid that and relaxed again, and kept any form that was over 0.04 eV lower with no O–O or metal–metal bond. A wider search can still find lower ones. A sputtered or ALD film isn't made so, and its structure may differ.", "known_errors": "Against PySCF's r²SCAN with all electrons in 11 small molecules, the gradients at In, Ga and Zn were on average 10 to 12% too small with the usual potentials, and 2 to 4% with semicore ones, which free the next s and p shells. With either they were about 4% too small at O, and 3% too large at H. In four cells of amorphous InGaZnO₄, semicore potentials raised In's by 10%, Ga's by 9% and Zn's by 4%. No value here is corrected for that. In five defects' cells with the usual potentials, a cutoff of 600 eV or four k-points moved an element's in r²SCAN by under 1% on average. No larger cell was tried, and no second code has repeated a film.", "lab_check": "Against seven measured couplings of Zn, Ga and O in crystalline oxides and hydroxides, r²SCAN's median miss was 20%, which misses our bar of 15%, LAK's 20% and HSE06's 18%. r²SCAN's were 20 to 26% too small at three Ga, 43% at the one Zn, and up to 17% too large at three O. With semicore potentials, which we tried afterwards, its median miss was 18%. We found none at In or H, or in a film.", "series": "Quadrupole couplings: oxygen vacancies in amorphous In–Zn oxide (In:Zn = 2:1)", "cell": {"name": "cell 2, site 128", "atoms_with_no_defect": "In48 Zn24 O96", "side_Å": 13.0, "film's_density_g/cm³": 6.48}, "charge": "0", "metals_about_the_vacant_site_in_the_perfect_film": "In3", "atoms_within_4_Å_of_the_defect_or_described_below,_by_their_numbers_in_this_cell,_xyz_in_Å": "the vacant site: 0.00 0.00 0.00; In 22: 0.25 -1.23 -0.64; In 20: 1.13 1.07 1.46; In 17: -1.92 0.86 -1.05; O 100: -1.17 -0.68 -2.38; O 146: 2.02 2.00 -0.23; O 147: -0.67 1.37 2.49; O 125: 1.56 -0.69 -2.38; O 159: -2.85 -0.62 0.47; O 128: -0.46 2.07 -2.22; O 96: -1.04 -2.92 -0.68; In 15: -1.99 -0.30 2.57; O 124: -0.31 -1.77 2.75; O 151: 1.43 -2.94 0.41; In 41: 2.97 0.51 -1.44; Zn 57: 1.57 -2.02 2.20; O 127: 2.48 -0.30 2.29; Zn 59: 0.43 3.25 -0.97; In 46: 0.21 0.57 -3.64; O 164: -3.02 2.19 0.14; O 134: -0.42 3.76 0.64; O 81: 3.71 -0.97 -0.30", "about_this_form": ["In r²SCAN this form's highest filled level lies 0.3 to 0.7 eV under the conduction edge. "], "nuclei": [{"nucleus": "¹⁷O of atom 151", "is": "the most changed O within 4 Å", "neighbours_(and_how_many_O_each_metal_has)": "Zn at 2.01 Å (4 O), In at 2.11 Å (5 O), In at 2.20 Å (5 O), In at 2.32 Å (4 O)", "from_the_defect_Å": 3.29, "in_the_perfect_film": "Zn at 2.05 Å (4 O), In at 2.14 Å (5 O), In at 2.23 Å (6 O), In at 2.25 Å (5 O)", "moved_from_there_Å": 0.14, "in_the_perfect_film_in_r²SCAN": {"C_Q_MHz": -1.48, "η": 0.77}, "C_Q_MHz": {"r²SCAN": 1.51, "LAK": 1.39, "HSE06": 1.66}, "η": {"r²SCAN": 0.91, "LAK": 0.92, "HSE06": 0.99}}, {"nucleus": "¹¹⁵In of atom 22", "is": "a metal with a share of the trapped electrons", "neighbours": "O at 2.12, 2.24, 2.31 and 2.32 Å; nearest metal In at 3.04 Å", "from_the_defect_Å": 1.41, "in_the_perfect_film": "O at 2.09, 2.13, 2.14, 2.15, 2.23 and 2.57 Å; nearest metal In at 3.24 Å", "moved_from_there_Å": 0.76, "s_electrons_gained_in_r²SCAN": 0.18, "in_the_perfect_film_in_r²SCAN": {"C_Q_MHz": -185, "η": 0.6}, "C_Q_MHz": {"r²SCAN": -217, "LAK": -230, "HSE06": -228}, "η": {"r²SCAN": 0.49, "LAK": 0.46, "HSE06": 0.5}}], "other_atoms_within_4_Å": {"columns": "the atom (and its neighbours), its distance from the defect in Å, C_Q in MHz in the perfect film in r²SCAN, the same here in r²SCAN, LAK and HSE06, and η here in r²SCAN", "rows": ["In 20 (4 O, was 5 O) 2.13 -86 -135 -129 -140 0.98", "In 17 (5 O, was 6 O) 2.35 243 185 183 -194 0.98", "O 100 (In4) 2.73 -2.38 -3.38 -3.16 -3.52 0.50", "O 146 (In3Zn) 2.85 -2.57 2.28 2.13 2.39 0.63", "O 147 (In4) 2.92 1.50 2.12 1.93 2.24 0.52", "O 125 (In3Zn) 2.93 -2.24 -2.49 -2.40 -2.57 0.73", "O 159 (In4) 2.95 -2.56 -2.32 -2.13 -2.50 0.30", "O 128 (In3Zn) 3.07 -2.20 -2.14 -2.04 -2.20 0.68", "O 96 (In4) 3.18 0.76 -1.98 -1.89 -2.01 0.36", "In 15 (6 O) 3.26 154 178 178 187 0.56", "O 124 (InZn3) 3.28 1.89 2.01 1.93 2.10 0.64", "In 41 (4 O) 3.34 -205 -242 -238 -254 0.71", "Zn 57 (4 O) 3.37 9.0 9.7 9.9 9.8 0.45", "O 127 (In2Zn2) 3.39 2.71 2.56 2.37 2.63 0.69", "Zn 59 (4 O) 3.42 24.7 25.3 26.0 26.0 0.66", "In 46 (6 O) 3.69 -171 -159 -157 -169 0.46", "O 164 (In4) 3.74 -1.94 -2.00 -1.87 -2.04 0.66", "O 134 (In2Zn) 3.84 4.63 4.72 4.38 4.97 0.34", "O 81 (In3) 3.85 5.31 5.29 4.81 5.61 0.29"]}, "run_times": ["r²SCAN ground state, with core levels and field gradients, in VASP, 2 runs (167 to 168 atoms): 731 to 842 s each on 16 vCPUs (AMD EPYC).", "LAK ground state, with core levels and field gradients, in VASP (167 atoms): 815 s on 16 vCPUs (Intel Xeon).", "HSE06 ground state, with core levels and field gradients, in VASP (167 atoms): 2,546 s on 16 vCPUs (AMD EPYC)."]}